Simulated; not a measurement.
{"formula": "CuBSeS", "space_group": "Cc", "property": "point defect", "of": {"defect": "S on B's site"}, "method": {"name": "HSE06 supercell at one k-point, with the atoms held where r²SCAN left them after a search in PBEsol, and corrected for its size", "program": "VASP 6.6.1, with our DFT code for the band gap and the permittivities, and pydefect 0.10.1 for the correction"}, "notes": ["Charges from +3 to −3 were calculated, in a supercell of 64 atoms whose images lie 10.3 Å apart. There, at one mean-value k-point, away from Γ, VASP relaxed 27 defect structures with PBEsol, and then, with r²SCAN, the best at each charge that the defect held. A relaxation stops, often at its first step in the second functional, once it is predicted to gain under 4 meV more in the first or 8 meV in the second, and that gain is counted. One that runs out of steps may have up to 50 meV left. The size correction (after Kumagai and Oba) uses a static permittivity of 9.3 to 9.8 by axis.", "Only the nearest neighbours are listed, so longer bonds may be left out.", "The remaining notes are on the crystal's structure and ground state.", "r²SCAN puts Cu's and Ag's filled d levels too high, so such a compound's gap is typically 0.6 to 1.1 eV too narrow, and can close."], "caution": "Some of these results are doubtful; see the notes after them.", "structure": {"cell": {"a": 7.272, "b": 7.272, "c": 5.846, "beta": 127.08}, "sites": [["Cu", "4a", 0, 0.137, 0], ["B", "4a", 0.0228, 0.385, 0.5011], ["Se", "4a", 0.165, 0.1479, 0.7502], ["S", "4a", 0.1161, 0.4019, 0.2516]], "relaxed_in": "r²SCAN", "starting_structure": "a calculated one from the Open Quantum Materials Database"}, "values": {"host_band_gap_eV": 2.37, "stable_charges": [1, 0, -1, -2, -3], "transition_levels": [{"charges": "+1/0", "above_valence_band_eV": 0.22, "below_conduction_band_eV": 2.16}, {"charges": "0/-1", "above_valence_band_eV": 0.62, "below_conduction_band_eV": 1.76}, {"charges": "-1/-2", "above_valence_band_eV": 1.78, "below_conduction_band_eV": 0.59}, {"charges": "-2/-3", "above_valence_band_eV": 2.06, "below_conduction_band_eV": 0.32}]}, "ground_state": {"method": "r²SCAN", "program": "our DFT code", "energy_above_hull_meV_per_atom": 35, "magnetic_order": "none"}, "notes_on_the_results": {"notes": ["VASP then ran HSE06 on five of the defect's structures and on the perfect cell, with the atoms held. Those are the states that were stable in r²SCAN or might become so, and the hybrid hasn't tested any other charge. The valence-band top is the perfect cell's highest level, moved by r²SCAN's step from its k-point to the true top, and the gap of 2.4 eV is HSE06's by our DFT code.", "As the Fermi level rises through the gap, the defect's charge goes from +1 to 0, then −1, then −2, then −3. (+1/0) lies 0.22 eV above the valence-band top and 2.16 eV below the conduction-band bottom. (0/−1) lies 0.62 eV above the valence-band top and 1.76 eV below the conduction-band bottom. (−1/−2) lies 1.78 eV above the valence-band top and 0.59 eV below the conduction-band bottom. (−2/−3) lies 2.06 eV above the valence-band top and 0.32 eV below the conduction-band bottom.", "Counting from the valence-band top, the study from r²SCAN's energies, in the same gap, has (+1/0) at 0.42 eV; (0/−1) at 1.07 eV; (−1/−2) at 1.70 eV; (−2/−3) at 2.17 eV. Not all of that study's levels are settled.", "At a charge of +1, it has 2 S at 2.21 Å and 2 Se at 2.48 to 2.83 Å, where B had 2 S at 1.95 Å and 2 Se at 2.09 Å, and lies 0.8 Å off the site. At a charge of 0, with one unpaired electron and 57% of the atoms' spin on two S and one Cu, it has 2 S at 2.06 to 2.48 Å, 1 Cu at 2.33 Å and 1 Se at 2.50 Å, where B had 2 S at 1.95 Å and 2 Se at 2.09 Å (of which 1 Se is now 3.39 Å away), and lies 1.4 Å off the site. At a charge of −1, it has 2 S at 2.25 Å and 1 Se at 2.30 Å, where B had 2 S at 1.95 Å and 2 Se at 2.09 Å (of which 1 Se is now 3.04 Å away), and lies 0.9 Å off the site. At a charge of −2, with one unpaired electron and 66% of the atoms' spin on one S, one Cu and one Se, it has 1 S at 2.04 Å and 2 Cu at 2.47 Å, where B had 2 S at 1.95 Å and 2 Se at 2.09 Å (of which 2 Se are now 2.89 to 3.02 Å away and 1 S is now 2.51 Å away), and lies 1.2 Å off the site, and one S atom has moved 1.0 Å away from the defect's site, and one S and one Se have formed a bond of 2.69 Å. At a charge of −3, it has 1 S at 2.04 Å and 2 Cu at 2.36 Å, where B had 2 S at 1.95 Å and 2 Se at 2.09 Å (of which 2 Se are now 3.02 to 3.06 Å away and 1 S is now 2.56 Å away), and lies 1.3 Å off the site, and one S atom has moved 1.2 Å away from the defect's site, and one S and one Se have formed a bond of 2.64 Å.", "At a charge of 0, HSE06 leaves a force of 0.7 eV/Å, net of any in the perfect cell, on an atom, so that state might gain up to some tenths of an eV by relaxing."], "on_the_method": {"known_error": "This sort of defect wasn't checked systematically, but donors' levels deeper than 0.1 eV were 0.3 eV from measured ones on average, and anion vacancies' 0.5 eV."}}, "run_times": {"this_property": ["Our DFT code, r²SCAN single point (8 atoms, 75 k-points): 12 s on 4 vCPUs (AMD EPYC).", "Our DFT code, HSE06 single point with band energies (8 atoms, 75 k-points, bands at 2 k-points): 49 s on 16 vCPUs (AMD EPYC).", "Our DFT code, r²SCAN single point with band energies (8 atoms, 150 k-points, bands at 4 k-points): 15 s on 4 vCPUs (AMD EPYC).", "Our DFT code, r²SCAN DFPT Γ-point phonons, permittivity and Born charges with their ground state (8 atoms, 120 k-points, further k-points of its own for the field's response): 44 s on 16 vCPUs (AMD EPYC).", "pydefect, finite-size charge corrections, 40 runs: 2 to 4 s each on 4 vCPUs, summing to 97 s.", "Its runs, timed or not, include those on the perfect crystal, and the semilocal search for the defect's structures."]}}